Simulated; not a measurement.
{"formula": "NbAl3", "space_group": "I4/mmm", "property": "relaxed structure and ground state", "method": {"name": "r²SCAN-L", "program": "VASP 6.6.1", "in_general": "The crystal is relaxed with density functional theory in VASP, a plane-wave PAW code, using r²SCAN-L, a meta-GGA functional that takes the density's Laplacian in place of the orbitals' kinetic energy, with spin. DFT starts from a learned potential's guess (PET-MAD or PET-OMat) where that lies near the starting structure, and from the starting structure too where the guess goes far. A few collinear magnetic orders are tried wherever a moment survives, and the relaxation keeps the starting symmetry unless such an order lowers it. All this is at 0 K, for perfectly ordered crystals, without zero-point energy, spin–orbit coupling, a Hubbard U or long-range dispersion forces. VASP gives the energies, forces and stresses, and our own optimiser moves the atoms and the cell, with the stress corrected for the finite cutoff. With moments it converges badly in VASP at these settings. In our tests on 16 small magnets a tenth of its runs failed, and only four crystals had a result after four or more hours on 16 CPUs. Four elements that it doesn't take here converged in it to energies that seem too low by over 0.1 eV per atom, and a compound could do the same.", "caveats": ["In our tests this functional took one or more elements, which it isn't run on, to energies that seem too low by over 0.1 eV per atom. A compound could do the same."]}, "values": {"volume_Å3_per_atom": 15.66, "density_g_per_cm3": 4.61, "formation_energy_eV_per_atom": -0.466, "band_gap_eV": 0.0, "magnetic_order": "none"}, "structure": {"cell": {"a": 3.826, "c": 8.561}, "sites": [["Nb", "2a", 0, 0, 0], ["Al", "2b", 0, 0, 0.5], ["Al", "4d", 0, 0.5, 0.25]], "relaxed_in": "r²SCAN-L", "starting_structure": "a calculated one from the Materials Project", "before_relaxation": {"space_group": "I4/mmm", "cell": {"a": 3.834, "c": 8.585}, "sites": [["Nb", "2a", 0, 0, 0], ["Al", "2b", 0, 0, 0.5], ["Al", "4d", 0, 0.5, 0.25]]}}, "notes_on_the_results": {"notes": ["Relaxed NbAl₃: space group I4/mmm, 4 atoms in the primitive cell, 15.66 Å³ per atom, 4.61 g/cm³", "Neighbours: Nb has 12 Al (4 at 2.71 and 8 at 2.87 Å) [cuboctahedron]. Al1 has 4 Nb at 2.71 Å and 8 Al at 2.87 Å [cuboctahedron]. Al2 has 8 Al (4 at 2.71 and 4 at 2.87 Å) and 4 Nb at 2.87 Å [cuboctahedron]. The shortest Nb–Nb distance is 3.83 Å.", "Formation energy: −0.466 eV per atom, from bcc Nb (space group Im-3m) and fcc Al (space group Fm-3m).", "Magnetism: no moments survive from a start with parallel spins.", "Band gap (r²SCAN-L): none, as the valence and conduction bands overlap, by at least 0.31 eV. The density of states at the Fermi level, averaged over about 0.1 eV, is 0.15 per eV per atom."]}, "run_times": {"this_calculation": ["VASP, r²SCAN-L single point (4 atoms, 75 k-points, spin-polarised, light settings): 2.0 min on 4 vCPUs (AMD EPYC).", "The learned potential PET-OMat, finite-difference Hessian to precondition DFT's relaxation, 3 runs (4 atoms): 7 to 15 s each on 4 vCPUs (AMD EPYC), summing to 31 s.", "VASP, r²SCAN-L relaxation, 2 runs (4 atoms, 3 steps): 1.8 min (147 k-points) and 2.0 min (400 k-points) on 4 vCPUs (Intel Xeon).", "VASP, r²SCAN-L relaxation (4 atoms, 2,025 k-points, 3 steps): 4.0 min on 16 vCPUs (AMD EPYC).", "VASP, r²SCAN-L single point with band energies (4 atoms, 800 k-points, bands at 743 k-points): 3.7 min on 4 vCPUs (Intel Xeon).", "Together these used 1.7 vCPU-hours."]}}